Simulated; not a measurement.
{"formula": "C14H8CuF4N4O4", "space_group": "P-1", "property": "electronic permittivity and Born charges", "method": {"name": "HSE06 perturbation theory, with the ions held, on the structure from r²SCAN+rVV10, in its magnetic order", "program": "dft", "known_error": "In our tests of HSE06 on 15 magnetic insulators, beside four in which it gave no value or didn't finish, the electronic permittivity was typically 6% from the measured one, and no crystal's mean error was much over 10%, except in two compounds of Eu, whose values were 20 and 51% too high, but no tested crystal was molecular or hydrogen-bonded or was made of layers or chains."}, "notes": ["The indices and the reflectance, at normal incidence, hold well below the gap and above the vibrations, and the polarisability is by Clausius and Mossotti's relation. A single permittivity is a mean over directions, and the single index and the reflectance follow from the mean electronic permittivity. The principal indices are listed lowest first, and the birefringence is their spread.", "Tensors have x along a and y in the plane of a and b, and a Born tensor is that of the atom at its site's listed position, with a row for each direction of the field. An element's sites are numbered in the structure's order.", "The structure's stability wasn't tested in HSE06.", "The remaining notes are on the crystal's structure and ground state.", "r²SCAN binds monovalent Cu in oxides too weakly against divalent Cu and the metal, by about 0.1 eV for each Cu atom in our test against measurement. So it makes Cu₂O unstable against CuO and Cu, though the real one is stable.", "Without a U, the gap in r²SCAN+rVV10 of a compound with moments on an open d shell can be several times too narrow.", "r²SCAN+rVV10 can choose the wrong magnetic order, or give one to a crystal that really has none."], "caution": "The crystal's structure or ground state is in some doubt; see the notes after the results.", "structure": {"cell": {"a": 7.016, "b": 7.125, "c": 7.538, "alpha": 85.08, "beta": 77.52, "gamma": 78.66}, "sites": [["Cu", "1a", 0, 0, 0], ["C", "2i", -0.0031, 0.2036, 0.6477], ["C", "2i", 0.1757, 0.2901, 0.0348], ["C", "2i", 0.2766, 0.8285, 0.434], ["C", "2i", 0.2784, 0.9043, 0.2614], ["C", "2i", 0.3399, 0.4022, 0.0157], ["C", "2i", 0.4256, 0.4798, 0.8494], ["C", "2i", 0.4175, 0.4248, 0.1655], ["O", "2i", 0.0201, 0.3347, 0.1482], ["O", "2i", 0.216, 0.1488, 0.9318], ["N", "2i", 0.1021, 0.7611, 0.4883], ["N", "2i", 0.106, 0.8839, 0.2115], ["H", "2i", 0.0511, 0.7051, 0.6159], ["H", "2i", 0.1396, 0.2404, 0.6425], ["H", "2i", 0.3837, 0.8134, 0.5195], ["H", "2i", 0.3923, 0.9667, 0.1703], ["F", "2i", 0.3584, 0.4636, 0.6997], ["F", "2i", 0.3422, 0.3502, 0.3295]], "relaxed_in": "r²SCAN+rVV10", "starting_structure": "a measured one from the Crystallography Open Database"}, "values": {"electronic_permittivity": 2.62, "refractive_index": 1.62, "principal_refractive_indices": [1.458, 1.657, 1.73], "birefringence": 0.272, "reflectance_below_the_gap": 0.056, "electronic_polarisability_Å3_per_formula_unit": 30.2, "electronic_permittivity_tensor": [[2.8, 0.35, 0.01], [0.35, 2.33, -0.12], [0.01, -0.12, 2.73]], "born_charges_e": [{"site": "Cu", "mean": 1.78, "tensor": [[1.82, 0.57, 0.44], [0.62, 1.8, -0.52], [0.7, -0.36, 1.73]]}, {"site": "C1", "mean": 0.32, "tensor": [[-0.05, -0.08, 0.1], [0.07, 0.2, -0.21], [0.04, -0.22, 0.8]]}, {"site": "C2", "mean": 1.92, "tensor": [[2.18, 0.86, -0.38], [0.52, 2.17, 1.0], [-0.78, 0.79, 1.41]]}, {"site": "C3", "mean": 0.0, "tensor": [[0.06, 0.03, -0.01], [0.06, -0.09, -0.09], [-0.32, -0.21, 0.03]]}, {"site": "C4", "mean": -0.01, "tensor": [[0.13, 0.11, -0.08], [-0.02, -0.17, -0.09], [0.29, 0.04, 0.01]]}, {"site": "C5", "mean": -0.26, "tensor": [[-0.45, -0.22, -0.04], [-0.23, -0.22, -0.04], [0.11, -0.03, -0.11]]}, {"site": "C6", "mean": 0.7, "tensor": [[0.75, -0.02, 0.5], [0.06, 0.18, 0.01], [0.85, 0.34, 1.17]]}, {"site": "C7", "mean": 0.64, "tensor": [[0.27, 0.23, -0.11], [0.17, 0.32, -0.29], [-0.59, -0.61, 1.32]]}, {"site": "O1", "mean": -1.42, "tensor": [[-1.5, -0.19, 0.57], [0.04, -1.15, -0.24], [0.69, -0.13, -1.62]]}, {"site": "O2", "mean": -1.43, "tensor": [[-1.41, -0.74, -0.11], [-0.67, -1.83, -0.58], [-0.02, -0.58, -1.04]]}, {"site": "N1", "mean": -0.58, "tensor": [[-0.2, 0.02, 0.05], [0.01, -0.36, 0.3], [0.12, 0.36, -1.19]]}, {"site": "N2", "mean": -0.59, "tensor": [[-0.35, 0.02, -0.14], [0.05, -0.45, 0.19], [-0.27, 0.21, -0.97]]}, {"site": "H1", "mean": 0.69, "tensor": [[0.29, 0, -0.3], [0, 0.43, -0.13], [-0.21, -0.25, 1.33]]}, {"site": "H2", "mean": 0.22, "tensor": [[0.22, 0.04, 0.04], [0.02, 0.2, 0.05], [0.07, 0.05, 0.23]]}, {"site": "H3", "mean": 0.17, "tensor": [[0.13, -0.03, -0.02], [-0.06, 0.23, 0.03], [0.01, 0.03, 0.16]]}, {"site": "H4", "mean": 0.17, "tensor": [[0.14, -0.04, 0.01], [-0.08, 0.25, 0.02], [-0.03, 0.02, 0.11]]}, {"site": "F1", "mean": -0.71, "tensor": [[-0.74, -0.09, -0.62], [-0.08, -0.24, -0.09], [-0.62, -0.11, -1.16]]}, {"site": "F2", "mean": -0.7, "tensor": [[-0.38, -0.19, 0.3], [-0.18, -0.36, 0.41], [0.31, 0.5, -1.36]]}]}, "ground_state": {"method": "r²SCAN+rVV10", "program": "dft", "energy_above_hull_meV_per_atom": 275, "magnetic_order": "ferromagnetic", "kind_of_order_is_decided_in_this_method": false}, "notes_on_the_results": {"notes": ["The remaining notes are on the crystal's structure and ground state.", "Its volume ends 7% smaller than in the measured structure from which it began. The calculation leaves out thermal and zero-point expansion.", "The magnetic order is undecided, since the lowest states are too close to rank with confidence. The spins lie 7.0 Å or more apart and hardly couple, so they would be paramagnetic at all but the lowest temperatures."]}, "run_times": {"this_property": ["HSE06 single point (35 atoms, 18 k-points, spin-polarised): 39 s on 16 vCPUs (AMD EPYC).", "HSE06 DFPT permittivity and Born charges with their ground state (35 atoms, 18 k-points, further k-points of its own for the field's response, spin-polarised): 6.2 min on 32 vCPUs (AMD EPYC).", "Together these used 3.5 vCPU-hours."]}}